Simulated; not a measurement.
{"formula": "MnSb3(PO4)6", "space_group": "P1", "property": "magnetic ground state among collinear orders", "method": {"name": "r²SCAN+U (U = 1.7 eV on Mn)", "program": "dft", "known_error": "On oxides and halides with a U in our tests, it told rightly whether a magnet has a net moment or is an antiferromagnet in 158 of 184, missed measured ordered moments by 0.3 μB on average, and gave an order to 10 of 11 that really have none. Its competing phases and elements may have used any of our builds. Put on one zero, their energies agreed within 0.13 meV per atom in nine of ten, but about one magnetic run in fifty ended in another state."}, "notes": ["The moments are spins alone, and a site's is that within a sphere whose radius is about 0.4 of its atom's shortest bond.", "A label such as O5 counts that element's sites, in the structure's order.", "The values with spin–orbit coupling rest on a further run, with no atom moved and the spins started along c. All the others leave it out.", "In our tests on oxides, the gap in r²SCAN with a U missed measured ones by 0.5 eV on average, and was about as often too wide as too narrow.", "With a U, an order of the d orbitals can distort a crystal far more than it really does."], "caution": "Some of these results are doubtful; see the notes after them.", "values": {"magnetic_order": "ferromagnetic", "kind_of_order_is_decided_in_this_method": false, "net_moment_μB_per_formula_unit": 4.0, "magnetisation_T": 0.11, "site_moments_μB": {"Mn": 3.37, "O5": 0.04, "O18": 0.04}, "with_spin_orbit": {"sizes_of_spin_moments_μB": {"Mn": 3.37}, "net_spin_moment_μB_per_formula_unit": 4.0}, "without_it_on_the_same_k_points": {"sizes_of_spin_moments_μB": {"Mn": 3.37}, "net_spin_moment_μB_per_formula_unit": 4.0}}, "structure": {"cell": {"a": 8.253, "b": 8.299, "c": 8.8, "alpha": 62.09, "beta": 89.97, "gamma": 60.62}, "sites": [["Mn", "1a", 0, 0, 0], ["Sb", "1a", 0.2098, 0.5802, 0.6294], ["Sb", "1a", 0.4932, 0.0098, 0.4859], ["Sb", "1a", 0.7017, 0.5938, 0.1119], ["P", "1a", 0.0991, 0.0843, 0.2974], ["P", "1a", 0.3153, 0.0802, 0.8133], ["P", "1a", 0.386, 0.5055, 0.3069], ["P", "1a", 0.5989, 0.514, 0.8068], ["P", "1a", 0.8166, 0.8005, 0.3028], ["P", "1a", 0.8922, 0.7933, 0.813], ["O", "1a", 0.0935, 0.672, 0.7904], ["O", "1a", 0.1304, 0.0386, 0.1496], ["O", "1a", 0.1377, 0.885, 0.4779], ["O", "1a", 0.1757, 0.0106, 0.8551], ["O", "1a", 0.195, 0.6576, 0.1671], ["O", "1a", 0.2357, 0.3023, 0.7931], ["O", "1a", 0.2398, 0.147, 0.3253], ["O", "1a", 0.3453, 0.1109, 0.6306], ["O", "1a", 0.3734, 0.479, 0.4925], ["O", "1a", 0.4565, 0.448, 0.7944], ["O", "1a", 0.4884, 0.2739, 0.3373], ["O", "1a", 0.5164, 0.917, 0.9602], ["O", "1a", 0.5233, 0.7293, 0.6225], ["O", "1a", 0.5355, 0.5711, 0.2669], ["O", "1a", 0.559, 0.5715, 0.954], ["O", "1a", 0.6146, 0.9125, 0.3289], ["O", "1a", 0.7393, 0.904, 0.637], ["O", "1a", 0.8039, 0.3441, 0.8451], ["O", "1a", 0.8349, 0.6287, 0.2656], ["O", "1a", 0.836, 0.9745, 0.1562], ["O", "1a", 0.8671, 0.9613, 0.8509], ["O", "1a", 0.8787, 0.6087, 0.9656], ["O", "1a", 0.8901, 0.2734, 0.2588], ["O", "1a", 0.9721, 0.6595, 0.4864]], "relaxed_in": "r²SCAN+U (U = 1.7 eV on Mn)", "starting_structure": "a calculated one from the Materials Project"}, "ground_state": {"method": "r²SCAN+U", "program": "dft", "energy_above_hull_meV_per_atom": 0}, "notes_on_the_results": {"notes": ["The crystal's relaxation began in space group R3 with 34 atoms in the primitive cell, and didn't keep that symmetry.", "The magnetic order is undecided, since the lowest states are too close to rank with confidence. One of them has opposed spins and no net moment, and the values are for another. The spins lie 8.3 Å or more apart and hardly couple, so they would be paramagnetic at all but the lowest temperatures.", "This is the lowest state found from eight collinear starts. With the full k-points, and relaxed only where that promised a gain, the best other state, in which the share of Mn–Mn pairs that are opposed is all at 8.25 Å, all at 8.30 Å and none at 8.80 Å, lies within 0.1 meV per Mn of it.", "The electrons with a U may settle in several states, and this is the lowest that a search found in this cell. The orbitals with a U have less symmetry than the starting structure, and the atoms were free to follow. A run that starts from free atoms' orbitals, with high parallel spins, ends instead in a metal. Before DFT's relaxation, which may have begun from a structure that a learned potential had relaxed, that lies 5 meV per atom above the lowest state that a search of the orbitals finds."]}}